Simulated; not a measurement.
{"formula": "Sr6N3Br2F", "space_group": "P-3m1", "property": "spin–orbit splittings at the band edges", "method": {"name": "r²SCAN with spin–orbit coupling", "program": "dft", "known_error": "In our tests on 11 semiconductors with no atom heavier than tellurium, r²SCAN's split-off energies were typically 5% under the measured ones (in Carrier and Wei, arXiv:cond-mat/0403409), while its gaps are usually too narrow, and its spin splittings have had only one test against measurement (Sakano et al., arXiv:1205.3005)."}, "notes": ["The bands, and so the gap, were made self-consistent with spin–orbit coupling, with no atom moved.", "The crystal has an inversion, which with time reversal keeps every level twofold, so no band's spins are split.", "The remaining notes are on the crystal's structure and ground state.", "The gap in r²SCAN is typically 20 to 30% too narrow, by our tests."], "values": {"r²SCAN_gap_without_the_coupling_eV": 2.1, "r²SCAN_gap_with_the_coupling_eV": 2.09, "valence_top_at": "M", "conduction_bottom_at": "Γ", "valence_spin_splitting_meV": 0, "valence_spin_splitting_coefficient_α_eV_Å": 0, "conduction_spin_splitting_meV": 0, "conduction_spin_splitting_coefficient_α_eV_Å": 0}, "structure": {"cell": {"a": 3.881, "c": 20.74}, "sites": [["Sr", "2c", 0, 0, 0.2913], ["Sr", "2d", "1/3", "2/3", 0.0647], ["Sr", "2d", "1/3", "2/3", 0.5793], ["N", "1a", 0, 0, 0], ["N", "2d", "1/3", "2/3", 0.3559], ["Br", "2d", "1/3", "2/3", 0.822], ["F", "1b", 0, 0, 0.5]], "relaxed_in": "r²SCAN", "starting_structure": "a calculated one, made by putting other elements into a structure from the Materials Project or the Crystallography Open Database and relaxing it with the learned potential PET-OMat"}, "ground_state": {"method": "r²SCAN", "program": "dft", "energy_above_hull_meV_per_atom": 6, "magnetic_order": "none"}, "notes_on_the_results": {"notes": ["Without the coupling, neither edge is a threefold level that lies clear of the other bands, so no split-off energy is given."]}, "run_times": {"this_property": ["r²SCAN+SOC single point with band energies (12 atoms, 36 k-points, with a search for the band edges over many further k-points): 23 s on 16 vCPUs (Intel Xeon)."]}}